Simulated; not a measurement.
{"formula": "Rb2O2", "space_group": "Immm", "property": "elastic stiffness", "method": {"name": "r²SCAN, from the stresses under strains of about 1% with the atoms relaxed, at 0 K", "program": "dft", "known_error": "In our tests of r²SCAN on semiconductors and insulators without moments, the bulk modulus was typically 6% from the measured one (167 crystals), and the shear modulus 4%, mostly too high (57)."}, "notes": ["The constants are the independent ones, in Voigt's notation, with x along a and y in the plane of a and b.", "The first three moduli are a polycrystal's, as Hill's means of Reuss's and Voigt's bounds, and they give the sound speeds and the Debye temperature. The hydrostatic bulk modulus is a single crystal's, in the limit of zero pressure. The minimum conductivity is Cahill's estimate of what vibrations alone would carry in the same solid fully disordered, at high temperature, and isn't the crystal's.", "An elastically stable crystal can still have unstable vibrations.", "The remaining notes are on the crystal's structure and ground state.", "The gap in r²SCAN is typically 20 to 30% too narrow, by our tests."], "values": {"bulk_modulus_GPa": 29.7, "shear_modulus_GPa": 11.0, "young_modulus_GPa": 29.3, "poisson_ratio": 0.34, "elastically_stable": true, "elastic_constants_GPa": {"C11": 44.3, "C12": 20.3, "C13": 16.2, "C22": 53.3, "C23": 21.7, "C33": 55.0, "C44": 9.8, "C55": 6.5, "C66": 10.3}, "density_g_per_cm3": 3.81, "hydrostatic_bulk_modulus_GPa": 29.5, "bulk_modulus_bounds_GPa": [29.5, 29.9], "shear_modulus_bounds_GPa": [10.3, 11.6], "universal_anisotropy_index": 0.63, "bulk_over_shear_modulus": 2.7, "young_moduli_along_x_y_z_GPa": [35.2, 39.8, 44.4], "linear_compressibilities_along_x_y_z_per_TPa": [14.7, 8.97, 10.3], "longitudinal_sound_speed_km_per_s": 3.41, "transverse_sound_speed_km_per_s": 1.7, "mean_sound_speed_km_per_s": 1.9, "debye_temperature_K": 202, "minimum_lattice_thermal_conductivity_W_per_m_K": 0.48}, "measured": ["Measured: density 3.6 g/cm³.", "Measured: density 3.8 g/cm³.", "Measured: density 3.65 g/cm³ (273 K)."], "structure": {"cell": {"a": 4.178, "b": 5.993, "c": 7.061}, "sites": [["Rb", "4i", 0, 0, 0.2561], ["O", "4g", 0, 0.3744, 0]], "relaxed_in": "r²SCAN", "starting_structure": "a calculated one from the Materials Project"}, "ground_state": {"method": "r²SCAN", "program": "dft", "energy_above_hull_meV_per_atom": 0, "magnetic_order": "none"}, "run_times": {"this_property": ["r²SCAN relaxation in a fixed cell for the elastic constants, 7 runs (4 atoms, 240 k-points): from 6 s (1 step) to 15 s (4 steps) on 4 vCPUs (AMD EPYC), summing to 84 s."]}}